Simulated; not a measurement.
{"material": "amorphous SiO₂/largely crystalline HfO₂ with an oxide layer of 75% Ag and 25% B", "family": "dipole layers between amorphous silica and largely crystalline hafnia", "design": {"dopant": "B", "codopant": "Ag", "share": 75}, "added_cations_1e14_per_cm2": {"Ag": 5.44, "B": 1.81}, "method": "Learned potentials made this structure. NEP89 quenched the two films, and PET-MAD relaxed them, and then, with every mass set to 25 u, melted the middle of the stack at 5000 K, held it at 3200 K for 4.5 ps, cooled it to 1400 K in 9 ps and then to 100 K, and relaxed it. r²SCAN at 500 eV (PAW, Γ point, dipole correction) then relaxed it for up to 12 steps, towards 0.12 eV/Å. Atoms tagged 0 stayed where the potentials put them, and those tagged 2 moved as one body. The undoped stacks' and crystalline oxides' values were calculated beforehand in the DFT code, with the same PAW files. A threshold shift is the vacuum step of a blank, which is the same stack with a layer of HfO₂, less this stack's.", "check_against_measurements": "This method missed its check: for six elements, differences between mean shifts were 0.32 V off, where 0.25 was allowed and predicting no change gives 0.44. That supports a large change's direction, and not its size. The other quantities are unchecked. No measured shift was compared for Ag. No measured shift was compared for B.", "limits": "There is no silicon channel, gate metal or fixed charge, and the layer was put at the interface by hand. The potentials have no explicit long-range electrostatics. PET-MAD's energies favour large dipoles more than r²SCAN's do, so it probably exaggerates differences between layers. The slab's free faces can set its gap. The melt's height is fixed by an assumed volume for each oxide, which the added thickness mostly repeats.", "note": "This is one small glass. Its step scatters from glass to glass by 0.6 to 1.2 V, depending on the layer, so only the mean of many is a prediction. A state's shares are as the DFT code divides it among the atoms, and another division would give other shares.", "zero_of_the_shifts": "The blank only adds HfO₂ to HfO₂, which should shift nothing, yet its vacuum step lies 0.26 ± 0.05 V from that of the stack with no layer, for an unknown cause. So the zero of these shifts is unsure by about that much, and those from the blank were mostly more negative than the measured ones.", "threshold_shift_of_all_cells_V": {"mean": -0.777, "standard_error": 0.094, "cells": 124, "mean_from_the_stack_with_no_layer": -0.51}, "r2SCAN": {"vacuum_step_hafnia_less_silica_eV": -0.305, "slab_gap_eV": 2.521, "highest_filled_state_shares": {"Si": 0.0, "O": 0.96, "Hf": 0.04, "Ag": 0.0, "B": 0.0}, "lowest_empty_state_shares": {"Si": 0.04, "O": 0.43, "Hf": 0.04, "Ag": 0.48, "B": 0.0}, "threshold_shift_V": -2.097, "largest_force_left_eV_per_angstrom": 0.088, "dopants": {"Ag": {"effective_coordination_number": 2.77, "oxygen_bond_angstrom": 2.244, "share_of_its_oxygens_on_Si": 0.47, "share_of_its_oxygens_on_Hf": 0.53}, "B": {"effective_coordination_number": 2.93, "oxygen_bond_angstrom": 1.368, "share_of_its_oxygens_on_Si": 0.5, "share_of_its_oxygens_on_Hf": 0.5}}, "Si_O_Si_bridges": 44, "oxygens_on_one_Si": 8, "O_O_bonds": 0}, "structure_from_the_learned_potentials": {"cell_angstrom": [10.5, 10.5, 29.0], "elements": "Si O O O O O Si Si Si O O Si O O O O Si O Si O O Si Si O O O Si O O Si O O Si Si O Si O Si O O Si Si Si O O O O O Si O O O O O O O O O Si O O O Si O Si O Si O O O Si O Hf Hf Hf O O O O O O O O O O O O Hf Hf Hf O O Hf Hf Hf O Hf Hf O Hf Hf O O O O O Hf O O O Hf Hf O Hf O O O Hf O Hf O O O O O O O O Hf O O O O O O Hf Hf Hf O Hf O O O O O Ag O O Ag Ag O Ag Ag Ag O B O B", "tags": "11100010111010010101100000010100011110001100100101010010101101101001010122221122211221111112112221212121112211112111221221111222221221212221112211111111111111", "positions_angstrom": [[9.818, 5.482, 11.563], [9.144, 5.264, 10.098], [4.138, 0.473, 10.148], [1.648, 9.165, 5.849], [3.771, 7.743, 5.471], [7.476, 1.032, 6.112], [3.565, 2.167, 13.224], [8.667, 5.42, 8.525], [8.515, 3.454, 13.548], [0.578, 1.315, 12.739], [5.97, 4.083, 11.239], [5.131, 8.196, 6.258], [1.908, 9.892, 11.217], [7.151, 5.95, 8.405], [3.136, 3.356, 7.414], [5.717, 6.703, 11.579], [9.757, 3.975, 6.502], [7.709, 2.449, 12.591], [4.71, 3.02, 7.386], [5.16, 2.273, 12.9], [2.033, 4.154, 9.668], [0.182, 9.459, 6.465], [2.316, 7.725, 6.167], [6.136, 0.165, 8.134], [9.752, 8.157, 6.127], [8.655, 4.036, 7.691], [6.038, 0.501, 6.574], [3.301, 0.634, 12.831], [9.465, 2.635, 5.697], [2.254, 4.334, 11.261], [4.958, 1.707, 6.448], [1.26, 6.576, 5.748], [10.224, 6.617, 6.312], [3.482, 10.269, 11.492], [3.17, 2.339, 14.768], [6.297, 2.597, 11.804], [9.924, 9.534, 12.34], [5.891, 5.716, 7.416], [1.317, 1.88, 8.716], [0.708, 3.971, 7.22], [5.458, 1.134, 9.38], [5.063, 5.261, 11.93], [0.189, 0.71, 8.874], [9.818, 6.382, 7.884], [0.365, 8.178, 14.331], [0.458, 9.828, 8.041], [9.933, 0.17, 5.749], [6.474, 1.477, 10.623], [9.016, 1.282, 6.465], [2.694, 3.066, 12.173], [6.062, 6.858, 6.242], [10.251, 0.529, 10.396], [9.345, 1.273, 8.086], [4.539, 5.926, 8.308], [3.798, 7.739, 10.116], [2.402, 7.455, 7.777], [8.241, 8.132, 13.774], [9.585, 5.311, 5.574], [0.524, 0.053, 11.746], [3.514, 5.333, 11.432], [4.741, 8.423, 7.829], [4.451, 9.078, 12.058], [9.741, 8.138, 13.184], [5.104, 2.772, 8.93], [5.188, 8.102, 10.934], [5.697, 9.625, 5.751], [1.774, 3.389, 8.285], [9.914, 7.027, 12.005], [5.662, 4.224, 6.816], [5.172, 5.051, 13.522], [3.788, 7.325, 8.584], [6.336, 8.877, 10.216], [4.465, 4.583, 23.089], [7.965, 9.835, 23.108], [6.215, 1.918, 21.993], [7.965, 0.803, 21.715], [1.574, 7.508, 18.287], [4.508, 0.388, 17.237], [6.216, 8.541, 23.477], [4.466, 3.33, 21.504], [7.968, 8.585, 21.522], [4.237, 5.295, 18.926], [8.232, 0.391, 15.556], [6.213, 5.73, 23.522], [6.212, 0.484, 23.529], [7.632, 3.985, 14.815], [6.163, 2.021, 19.807], [4.238, 9.035, 16.462], [6.143, 6.052, 18.183], [2.89, 6.207, 17.74], [6.35, 7.292, 19.847], [4.465, 0.802, 21.707], [10.243, 6.185, 18.465], [0.965, 8.349, 16.221], [4.464, 9.837, 23.104], [0.964, 0.804, 21.708], [0.965, 4.584, 23.095], [8.007, 2.956, 19.365], [4.467, 8.582, 21.521], [6.642, 0.686, 16.736], [7.963, 4.582, 23.093], [3.74, 2.948, 17.556], [2.715, 0.487, 23.525], [8.245, 1.86, 17.678], [7.213, 9.824, 18.178], [1.464, 4.899, 18.458], [2.716, 7.173, 22.002], [9.711, 3.291, 23.468], [9.784, 1.994, 19.899], [2.783, 7.276, 15.934], [4.575, 3.284, 19.33], [0.904, 3.079, 19.294], [9.718, 8.543, 23.478], [7.884, 8.415, 19.381], [5.824, 9.57, 15.468], [0.554, 1.04, 15.117], [7.965, 6.058, 21.709], [9.714, 1.921, 21.997], [6.569, 4.353, 19.069], [9.716, 7.174, 22.003], [2.717, 5.731, 23.522], [2.727, 2.414, 19.886], [9.843, 2.776, 14.143], [9.644, 7.453, 19.865], [9.513, 4.368, 18.928], [2.716, 3.291, 23.46], [0.96, 3.331, 21.511], [9.716, 0.486, 23.529], [2.715, 1.92, 21.991], [7.964, 3.331, 21.508], [4.681, 7.453, 17.61], [9.715, 5.731, 23.523], [0.966, 6.056, 21.708], [10.177, 9.53, 17.206], [0.965, 8.581, 21.521], [9.792, 0.868, 16.718], [0.965, 9.838, 23.104], [6.216, 7.173, 22.001], [6.214, 3.289, 23.462], [2.842, 1.531, 16.566], [6.161, 2.549, 16.047], [0.813, 4.876, 11.755], [4.466, 6.056, 21.704], [2.715, 8.543, 23.475], [1.019, 1.919, 17.585], [3.865, 6.124, 14.653], [10.433, 6.593, 16.537], [2.414, 9.885, 16.225], [6.595, 9.796, 13.332], [8.881, 5.633, 15.543], [6.199, 4.967, 16.399], [8.009, 8.349, 16.059], [6.729, 6.607, 14.03], [8.059, 9.798, 10.929], [8.037, 6.909, 17.92], [0.175, 1.679, 13.998], [8.873, 4.78, 12.695], [6.57, 3.795, 15.797]]}, "structure_after_r2SCAN": {"cell_angstrom": [10.5, 10.5, 29.0], "elements": "Si O O O O O Si Si Si O O Si O O O O Si O Si O O Si Si O O O Si O O Si O O Si Si O Si O Si O O Si Si Si O O O O O Si O O O O O O O O O Si O O O Si O Si O Si O O O Si O Hf Hf Hf O O O O O O O O O O O O Hf Hf Hf O O Hf Hf Hf O Hf Hf O Hf Hf O O O O O Hf O O O Hf Hf O Hf O O O Hf O Hf O O O O O O O O Hf O O O O O O Hf Hf Hf O Hf O O O O O Ag O O Ag Ag O Ag Ag Ag O B O B", "tags": "11100010111010010101100000010100011110001100100101010010101101101001010122221122211221111112112221212121112211112111221221111222221221212221112211111111111111", "positions_angstrom": [[9.877, 5.516, 11.539], [9.178, 5.29, 10.084], [4.176, 0.498, 10.182], [1.648, 9.165, 5.849], [3.771, 7.743, 5.471], [7.476, 1.032, 6.112], [3.618, 2.206, 13.208], [8.667, 5.42, 8.525], [8.579, 3.517, 13.527], [0.588, 1.344, 12.708], [6.061, 4.122, 11.208], [5.131, 8.196, 6.258], [1.934, 9.933, 11.224], [7.151, 5.95, 8.405], [3.136, 3.356, 7.414], [5.755, 6.74, 11.574], [9.757, 3.975, 6.502], [7.752, 2.491, 12.608], [4.71, 3.02, 7.386], [5.198, 2.301, 12.832], [2.056, 4.157, 9.656], [0.182, 9.459, 6.465], [2.316, 7.725, 6.167], [6.136, 0.165, 8.134], [9.752, 8.157, 6.127], [8.655, 4.036, 7.691], [6.038, 0.501, 6.574], [3.337, 0.666, 12.854], [9.465, 2.635, 5.697], [2.304, 4.348, 11.244], [4.958, 1.707, 6.448], [1.26, 6.576, 5.748], [10.224, 6.617, 6.312], [3.507, 10.295, 11.52], [3.272, 2.423, 14.753], [6.366, 2.628, 11.775], [9.933, 9.551, 12.312], [5.891, 5.716, 7.416], [1.317, 1.88, 8.716], [0.708, 3.971, 7.22], [5.491, 1.142, 9.394], [5.134, 5.278, 11.909], [0.189, 0.71, 8.874], [9.818, 6.382, 7.884], [0.514, 8.258, 14.274], [0.458, 9.828, 8.041], [9.933, 0.17, 5.749], [6.538, 1.505, 10.6], [9.016, 1.282, 6.465], [2.719, 3.078, 12.159], [6.062, 6.858, 6.242], [10.255, 0.532, 10.387], [9.345, 1.273, 8.086], [4.539, 5.926, 8.308], [3.809, 7.747, 10.112], [2.402, 7.455, 7.777], [8.357, 8.1, 13.785], [9.585, 5.311, 5.574], [0.536, 0.08, 11.731], [3.586, 5.322, 11.392], [4.741, 8.423, 7.829], [4.452, 9.082, 12.073], [9.843, 8.152, 13.182], [5.104, 2.772, 8.93], [5.186, 8.124, 10.946], [5.697, 9.625, 5.751], [1.774, 3.389, 8.285], [10.013, 7.059, 11.981], [5.662, 4.224, 6.816], [5.234, 5.05, 13.496], [3.788, 7.325, 8.584], [6.312, 8.93, 10.204], [4.681, 4.725, 23.044], [8.181, 9.978, 23.062], [6.43, 2.061, 21.947], [8.181, 0.946, 21.669], [1.78, 7.607, 18.198], [4.672, 0.539, 17.269], [6.432, 8.683, 23.431], [4.682, 3.472, 21.459], [8.184, 8.727, 21.476], [4.426, 5.44, 18.91], [8.355, 0.488, 15.576], [6.428, 5.873, 23.476], [6.427, 0.627, 23.483], [7.739, 4.091, 14.802], [6.361, 2.167, 19.741], [4.383, 9.186, 16.5], [6.33, 6.211, 18.169], [3.09, 6.28, 17.671], [6.564, 7.443, 19.805], [4.681, 0.945, 21.662], [10.452, 6.307, 18.425], [1.143, 8.453, 16.172], [4.68, 9.98, 23.059], [1.18, 0.946, 21.662], [1.18, 4.727, 23.049], [8.213, 3.112, 19.336], [4.683, 8.725, 21.475], [6.805, 0.84, 16.786], [8.179, 4.725, 23.047], [3.876, 3.16, 17.506], [2.931, 0.629, 23.48], [8.425, 1.99, 17.658], [7.421, 9.968, 18.18], [1.659, 5.01, 18.421], [2.932, 7.315, 21.956], [9.927, 3.433, 23.422], [9.985, 2.127, 19.855], [2.975, 7.408, 15.878], [4.772, 3.431, 19.297], [1.108, 3.198, 19.262], [9.934, 8.686, 23.432], [8.114, 8.546, 19.358], [5.939, 9.705, 15.476], [0.606, 1.1, 15.079], [8.181, 6.201, 21.664], [9.93, 2.064, 21.951], [6.76, 4.496, 19.0], [9.932, 7.316, 21.957], [2.932, 5.874, 23.477], [2.935, 2.53, 19.834], [9.922, 2.858, 14.099], [9.867, 7.573, 19.823], [9.716, 4.498, 18.894], [2.932, 3.434, 23.414], [1.176, 3.473, 21.465], [9.932, 0.629, 23.484], [2.931, 2.062, 21.945], [8.18, 3.474, 21.462], [4.844, 7.57, 17.586], [9.93, 5.874, 23.477], [1.182, 6.198, 21.663], [10.325, 9.582, 17.175], [1.181, 8.724, 21.475], [9.943, 0.938, 16.73], [1.181, 9.98, 23.058], [6.431, 7.316, 21.955], [6.43, 3.431, 23.416], [3.018, 1.678, 16.592], [6.296, 2.709, 16.106], [0.868, 4.901, 11.728], [4.682, 6.198, 21.658], [2.931, 8.686, 23.429], [1.185, 2.014, 17.552], [3.988, 6.205, 14.605], [10.638, 6.671, 16.476], [2.566, 10.02, 16.224], [6.753, 9.858, 13.392], [9.06, 5.674, 15.569], [6.324, 5.147, 16.344], [8.126, 8.427, 16.048], [6.791, 6.63, 14.146], [8.112, 9.511, 10.989], [8.246, 7.03, 17.892], [0.211, 1.734, 13.967], [8.92, 4.824, 12.65], [6.691, 3.944, 15.799]]}, "run_times": ["melt and quench of 2 cells with the learned potential PET-MAD, 64 runs (158 atoms): 3,214 to 6,331 s each on 4 vCPUs (AMD EPYC, Intel Xeon).", "r²SCAN relaxation, 126 runs (158 atoms): 135 to 856 s each on 16 vCPUs (AMD EPYC, Intel Xeon).", "HSE06 single point, 4 runs (158 atoms): 378 to 540 s each on 16 vCPUs (AMD EPYC)."]}